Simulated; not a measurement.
{"formula": "Sc2RhZn", "space_group": "Pmma", "property": "orbital make-up of the electronic states", "method": {"name": "r²SCAN, with Löwdin's projections of the states", "program": "our DFT code", "known_error": "In our tests on 61 crystals, our DFT code and VASP agreed within 0.05 eV on a centre and 1 point on a share nine times in ten, but another choice of orbitals often changes a share by 10 to 60% of itself, and typically moves a centre by 0.1 eV, or by 0.3 for an early metal's d and 0.7 for a metal's p."}, "notes": ["Our DFT code projects the states on free atoms' orbitals, made orthogonal by Löwdin's method, and our own script averages over energy, so counts and shares are approximate.", "A shell's centre is the mean energy of the middle 80% of its filled states, over all its element's atoms, and its marks are the means around their 10% and 90% points. Its count includes its share of the bonds, so a formally empty shell has one too.", "In our tests against measurement (in arXiv:1505.05245 and arXiv:2007.11150), r²SCAN put the d states of Zn and Cd 1.6 to 3.2 eV too high.", "Energies are from the Fermi level, and states are counted down to −12 eV, or −17 for Sc 3d and Zn 3d. A shell may have gaps between its marks, so its centre is a mean and needn't be a level. Weight in a distant band can pull a mark far out, and the centre too.", "Densities of states are of both spins, and are converged to about 5%, except beside narrow peaks and in dips. Those at the Fermi level are averaged over about 0.1 eV, so beside a steep edge they take in its tail.", "The rest of the states lies in shells that aren't named, such as most elements' outer s, or in no orbital, as between the atoms. Most metals' empty p shells aren't projected on, so their neighbours' counts and shares take in part of that weight.", "The d shell of Sc is wide enough to take in part of the neighbours' states, so its weight in the filled states and at the Fermi level can be too high."], "caution": "The crystal's structure or ground state is in some doubt; see the notes after the results.", "structure": {"cell": {"a": 4.626, "b": 3.289, "c": 9.183}, "sites": [["Sc", "2e", 0.25, 0, 0.1175], ["Sc", "2e", 0.25, 0, 0.6334], ["Rh", "2f", 0.25, 0.5, 0.8732], ["Zn", "2f", 0.25, 0.5, 0.374]], "relaxed_in": "r²SCAN", "starting_structure": "a guess, made by putting other elements into another crystal's structure, and relaxing or resizing it with learned potentials"}, "values": {"filled_shells": {"Sc 3d": {"electrons_per_atom": 2.0, "centre_eV": -2.1, "lower_mark_eV": -4.3, "upper_mark_eV": -0.4}, "Rh 4d": {"electrons_per_atom": 8.4, "centre_eV": -2.87, "lower_mark_eV": -3.8, "upper_mark_eV": -1.8}, "Zn 3d": {"electrons_per_atom": 9.9, "centre_eV": -7.33, "lower_mark_eV": -7.5, "upper_mark_eV": -7.2}}, "states_at_the_fermi_level_per_eV_per_atom": 0.53, "mean_states_per_eV_per_atom_in_ranges_from_the_fermi_level": {"−1.5 to 0 eV": 0.5, "−0.3 to 0 eV": 0.48, "0 to 0.3 eV": 0.65, "0 to 1.5 eV": 0.81}, "shares_at_the_fermi_level_percent": {"Sc 3d": 60, "Rh 4d": 14, "Zn 3d": 1, "the rest": 26}, "states_at_the_fermi_level_per_eV_per_atom_of_its_element": {"Sc 3d": 0.63, "Rh 4d": 0.29, "Zn 3d": 0.016}}, "ground_state": {"method": "r²SCAN", "program": "our DFT code", "energy_above_hull_meV_per_atom": 10, "magnetic_order": "none"}, "notes_on_the_results": {"notes": ["Within 1.5 eV of the Fermi level the density of states, per eV and atom and averaged over about 0.1 eV, is highest (1.33) at the upper end of that range. Within 1.5 eV of the Fermi level it is lowest (0.43) at −1.40 eV.", "The remaining notes are on the crystal's structure and ground state.", "Learned potentials relaxed some other structures of this formula and put them higher, and DFT didn't calculate them, so one may still be lower."]}, "run_times": {"this_property": ["Our DFT code, r²SCAN single point with density of states (8 atoms, 352 k-points, 1,960-point k-mesh for the density of states): 21 s on 16 vCPUs (AMD EPYC)."]}}